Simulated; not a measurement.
{"formula": "BaFeAgP", "space_group": "P4/nmm", "property": "orbital make-up of the electronic states", "method": {"name": "r²SCAN, with Löwdin's projections of the states", "program": "our DFT code", "known_error": "In our tests on 61 crystals, our DFT code and VASP agreed within 0.05 eV on a centre and 1 point on a share nine times in ten, but another choice of orbitals often changes a share by 10 to 60% of itself, and typically moves a centre by 0.1 eV, or by 0.3 for an early metal's d and 0.7 for a metal's p."}, "notes": ["Our DFT code projects the states on free atoms' orbitals, made orthogonal by Löwdin's method, and our own script averages over energy, so counts and shares are approximate.", "A shell's centre is the mean energy of the middle 80% of its filled states, over all its element's atoms, and its marks are the means around their 10% and 90% points. Its count includes its share of the bonds, so a formally empty shell has one too.", "Energies are from the Fermi level, and states are counted down to −12 eV, or −17 for Ba 5p and P 3p. A shell may have gaps between its marks, so its centre is a mean and needn't be a level. Weight in a distant band can pull a mark far out, and the centre too.", "Densities of states are of both spins, and are converged to about 5%, except beside narrow peaks and in dips. Those at the Fermi level are averaged over about 0.1 eV, so beside a steep edge they take in its tail.", "The rest of the states lies in shells that aren't named, such as most elements' outer s, or in no orbital, as between the atoms. Most metals' empty p shells aren't projected on, so their neighbours' counts and shares take in part of that weight.", "The empty d shell of Ba is projected on for the shares, and not for the counts.", "The d shell of Ba is wide enough to take in part of the neighbours' states, so its weight at the Fermi level can be too high.", "These states are calculated without spin–orbit coupling, which would split Ba 5p.", "The remaining notes are on the crystal's structure and ground state.", "r²SCAN puts the magnetic metals Cr, Fe and Co too low in energy beside many of their compounds, so one that has been made can seem unstable, most of all where that element is among its competing phases.", "In square sheets of Fe in tetrahedra, r²SCAN gives moments that are too large, and often a gap. Real crystals with such sheets are mostly metals, with smaller moments or, as in FeSe and LiFeAs, no magnetic order.", "r²SCAN can give a metal moments that are too large, or that the real one lacks, and can choose the wrong order."], "caution": "The crystal's structure or ground state is in some doubt; see the notes after the results.", "values": {"filled_shells": {"Ba 5p": {"electrons_per_atom": 6.0, "centre_eV": -14.24, "lower_mark_eV": -14.7, "upper_mark_eV": -13.5}, "Fe 3d": {"electrons_per_atom": 6.8, "centre_eV": -2.9, "lower_mark_eV": -4.9, "upper_mark_eV": -0.8}, "Ag 4d": {"electrons_per_atom": 9.9, "centre_eV": -4.86, "lower_mark_eV": -5.8, "upper_mark_eV": -4.0}, "P 3p": {"electrons_per_atom": 4.3, "centre_eV": -3.92, "lower_mark_eV": -5.7, "upper_mark_eV": -1.6}}, "states_at_the_fermi_level_per_eV_per_atom": 0.36, "mean_states_per_eV_per_atom_in_ranges_from_the_fermi_level": {"−1.5 to 0 eV": 0.52, "−0.3 to 0 eV": 0.38, "0 to 0.3 eV": 0.57, "0 to 1.5 eV": 0.74}, "shares_at_the_fermi_level_percent": {"Fe 3d": 33, "Ba 5d": 32, "P 3p": 5, "Ag 4d": 1, "the rest": 29}, "states_at_the_fermi_level_per_eV_per_atom_of_its_element": {"Ba 5d": 0.45, "Fe 3d": 0.46, "Ag 4d": 0.018, "P 3p": 0.078}}, "structure": {"origin_choice": 2, "cell": {"a": 3.916, "c": 11.804}, "sites": [["Ba", "2c", 0.25, 0.25, 0.2526], ["Fe", "2a", 0.75, 0.25, 0], ["Ag", "2b", 0.75, 0.25, 0.5], ["P", "2c", 0.25, 0.25, 0.8945]], "relaxed_in": "r²SCAN", "starting_structure": "a calculated one from the Alexandria database"}, "ground_state": {"method": "r²SCAN", "program": "our DFT code", "energy_above_hull_meV_per_atom": 103, "magnetic_order": "antiferromagnetic"}, "notes_on_the_results": {"notes": ["Within 1.5 eV of the Fermi level the density of states, per eV and atom and averaged over about 0.1 eV, is highest (1.10) at +1.10 eV. Within 1.5 eV of the Fermi level it is lowest (0.33) at −0.05 eV.", "The remaining notes are on the crystal's structure and ground state.", "In its magnetic order, a distortion strains the crystal by up to 0.9%, which is averaged out in the structure that is given."]}, "run_times": {"this_property": ["Our DFT code, r²SCAN single point with density of states, 2 runs (16 atoms, 7×7×7 k-mesh, 12×12×12 k-mesh for the density of states, spin-polarised): 2.2 to 3.5 min each on 16 vCPUs (AMD EPYC).", "Of these, the runs added for the analysis of the shells (methods run: r²SCAN) used 35 vCPU-minutes.", "Of these, the runs added for the analysis of the Fermi level (methods run: r²SCAN) used 56 vCPU-minutes.", "A calculation may also rest on runs that weren't added for it."]}}